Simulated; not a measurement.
{"material": "AuAl₂ on GaN(0001)", "family": "contacts to nitride semiconductors", "design": {"semiconductor": "GaN", "face": "(0001)", "contact": "AuAl2"}, "name": "AuAl₂ on GaN(0001)", "semiconductor": "GaN", "semiconductor_face": "(0001)", "contact": "AuAl2", "contact_structure": "fluorite type", "contact_space_group": "Fm-3m", "spin": "none, so any magnetic order is left out", "terminating_element": null, "segregated_element": null, "method": "Periodic cells of alternating semiconductor and contact, each with two interfaces and its own orientation of the contact, which takes the strain. The learned potential PET-MAD chose each cell's endings and arrangement. Our DFT code then relaxed all but the semiconductor's middle in r²SCAN (PAW, 480 eV). A barrier joins r²SCAN's Fermi level to the bulk's HSE06 band edges through the electrostatic potential in that middle, with spin–orbit coupling in the valence edge. It is the named face's, and the interface energy is the mean of that face's and the opposite one's. The interface energy is against the bulk semiconductor and the strained contact, whose strain energy is the learned potential's, at the chemical potentials given, which are in the middle of any range that is left free, and against the pure element for any added atoms. That with no reservoir has each cell at the potentials that favour it least, of those that the two crystals allow. A relaxation has settled once its forces are under 0.12 eV/Å and the next step promises under 0.03 eV, or once they are under 0.35 eV/Å and two steps have gained under 0.03 eV.", "check_against_measurements": {"summary": "This method failed its comparison with measurements on such contacts. Against published electron barriers of 13 contacts on GaN and AlN, it was 1.16 eV off (root mean square), though studies of n-type and p-type layers differ by more than that among themselves. Within one study, the difference between two contacts was 1.00 eV off, which is worse than the 0.42 eV of predicting none. AlGaN₂, BN, most compounds and interface energies are unchecked. That comparison came before the search was made to favour stoichiometric faces, and a rerun of most of its cases was still worse than predicting none. The calculated gaps of GaN and AlN are 3.15 and 5.61 eV, against a measured 3.43 (Liu et al., MRS Proceedings) and 6.02 (Physical Review B 82, 075208, 2010). So these values are this method's, and aren't known to be a real contact's.", "properties": {}}, "notes": ["with one cell, the barrier is that of the arrangement found, and another search could give a different one", "on this polar face the barrier is rough, as the potential's slope in the semiconductor's middle is followed in a straight line to the face", "every interface is clean and at 0 K; the search lets the outer 3 to 4 Å of each crystal mix, which for a reactive metal can take up most or all of the contact, as that may be only 11 Å thick", "the search is short and can miss the lowest arrangement, and the barriers have no image lowering or band bending", "the k-mesh is shifted to leave out the zone's centre, so states at a band's very edge aren't sampled; a negative barrier means that the Fermi level lies in the band, and its size is rough", "VASP supplied the band edges' small steps from the k-mesh to the true extrema, and the spin–orbit shift", "in choosing the cells, any more or less N than a stoichiometric face has was priced at whichever end of the semiconductor's range of chemical potentials favours it least", "the search could add or remove outer atoms, so the element that meets the contact needn't be the one that usually ends this face"], "caution": "Some of these results are doubtful; see the notes after them.", "electron_barrier_eV": 0.53, "hole_barrier_eV": 2.62, "hse06_band_gap_eV": 3.15, "interface_energy_J_per_m2": 0.59, "interface_energy_with_no_reservoir_J_per_m2": 1.39, "values_are": "means over the cells", "cells_without_a_result": 0, "barrier_standard_error_eV": 0.27, "barrier_standard_error_is": "from the 0.27 eV by which such a contact's cells usually scatter", "chemical_potentials_against_the_elements_eV": {"Ga": -0.65, "N": -0.65, "Au": -0.73, "Al": -0.36}, "cells": [{"contact_face": "(111)", "contact_strains_percent": [-0.8, -0.8], "area_angstrom2": 61.6, "formula": "Al32Au12Ga58N63", "electron_barrier_eV": 0.53, "hole_barrier_eV": 2.62, "interface_energy_J_per_m2": 0.59, "rough_electron_barrier_at_the_opposite_face_eV": 0.47, "depth_of_the_deepest_atom_whose_bonding_differs_from_the_bulks_angstrom": 5.2, "k_mesh": [4, 4, 1], "largest_force_eV_per_angstrom": 0.04, "relaxation_settled": true, "thickest_mixed_layer_angstrom": 0.8, "contact_atoms": 44, "contact_atoms_over_3.6_angstrom_from_the_semiconductors": 26, "structure_from_the_learned_potential": {"lattice_angstrom": [[-1.594, 8.284, 0.0], [-6.377, -5.523, 0.0], [-0.426, -5.37, 35.11]], "species": ["Au", "Au", "Au", "Au", "Al", "Al", "Al", "Al", "Al", "Al", "Al", "N", "N", "N", "N", "N", "N", "N", "Ga", "Ga", "Ga", "Al", "Ga", "Ga", "Ga", "N", "N", "N", "N", "N", "N", "N", "Ga", "Ga", "Ga", "Ga", "Ga", "Ga", "Ga", "N", "N", "N", "N", "N", "N", "N", "Ga", "Ga", "Ga", "Ga", "Ga", "Ga", "Ga", "N", "N", "N", "N", "N", "N", "N", "Ga", "Ga", "Ga", "Ga", "Ga", "Ga", "Ga", "N", "N", "N", "N", "N", "N", "N", "Ga", "Ga", "Ga", "Ga", "Ga", "Ga", "Ga", "N", "N", "N", "N", "N", "N", "N", "Ga", "Ga", "Ga", "Ga", "Ga", "Ga", "Ga", "N", "N", "N", "N", "N", "N", "N", "Ga", "Ga", "Ga", "Ga", "Ga", "Ga", "Ga", "N", "Ga", "N", "N", "Ga", "N", "N", "Ga", "Ga", "Ga", "Ga", "N", "Ga", "N", "N", "Ga", "Al", "N", "Al", "N", "N", "N", "Al", "Ga", "N", "Al", "N", "Ga", "Al", "Al", "Al", "Al", "Au", "Au", "Au", "Au", "Al", "Al", "Al", "Al", "Al", "Al", "Al", "Al", "Au", "Au", "Au", "Au", "Al", "Al", "Al", "Al", "Al", "Al", "Al", "Al"], "cartesian_positions_angstrom": [[-2.445, 7.012, -14.076], [-1.928, 1.618, -14.287], [-5.498, 4.352, -14.108], [-4.809, 0.295, -14.176], [-5.945, -2.167, -14.054], [-6.835, 0.089, -12.607], [-2.83, -0.082, -12.639], [-4.463, 2.544, -12.639], [-3.306, 5.187, -12.613], [-1.611, 3.115, -12.366], [-5.409, -4.119, -12.074], [-3.136, 0.019, -10.783], [-4.696, 2.687, -10.746], [-6.258, -5.35, -10.781], [-4.855, -2.883, -10.689], [-3.24, 5.533, -10.721], [-6.44, 0.028, -10.749], [-1.634, 2.762, -10.533], [-4.792, -0.971, -10.199], [-1.504, -0.878, -10.145], [-6.355, 1.865, -10.073], [-3.176, 1.803, -10.03], [-4.794, 4.582, -10.033], [-1.639, 4.644, -9.98], [-6.443, -3.635, -9.813], [-3.197, 1.827, -8.153], [-4.774, -0.93, -8.206], [-1.562, -0.906, -8.177], [-6.371, 1.844, -8.132], [-4.778, 4.593, -8.103], [-1.598, 4.616, -8.067], [-6.393, -3.673, -7.949], [-6.349, -0.004, -7.477], [-3.183, -0.012, -7.504], [-3.192, 5.548, -7.459], [-4.778, 2.751, -7.455], [-7.962, 2.738, -7.424], [-4.762, -2.739, -7.44], [-1.642, 2.772, -7.408], [-4.774, -2.753, -5.505], [-6.365, -0.003, -5.53], [-3.186, -0.005, -5.548], [-4.781, 2.758, -5.517], [0.002, -0.011, -5.495], [-1.609, 2.766, -5.484], [-3.191, 5.531, -5.519], [-6.375, -3.679, -4.866], [-1.592, 4.612, -4.864], [-4.775, -0.916, -4.862], [-6.371, 1.834, -4.86], [-1.599, -0.919, -4.86], [-3.194, 1.831, -4.86], [-4.778, 4.602, -4.863], [-6.377, -3.682, -2.917], [-1.594, 4.602, -2.917], [-4.783, -0.92, -2.917], [-6.377, 1.841, -2.917], [-1.594, -0.92, -2.917], [-3.188, 1.841, -2.917], [-4.783, 4.602, -2.917], [-4.783, -2.761, -2.277], [-6.377, 0.0, -2.277], [-3.188, 0.0, -2.277], [-4.783, 2.761, -2.277], [0.0, 0.0, -2.277], [-1.594, 2.761, -2.277], [-3.188, 5.522, -2.277], [-4.783, -2.761, -0.32], [-6.377, 0.0, -0.32], [-3.188, 0.0, -0.32], [-4.783, 2.761, -0.32], [0.0, 0.0, -0.32], [-1.594, 2.761, -0.32], [-3.188, 5.522, -0.32], [-6.377, -3.682, 0.32], [-1.594, 4.602, 0.32], [-4.783, -0.92, 0.32], [-6.377, 1.841, 0.32], [-1.594, -0.92, 0.32], [-3.188, 1.841, 0.32], [-4.783, 4.602, 0.32], [-6.377, -3.682, 2.277], [-1.594, 4.602, 2.277], [-4.783, -0.92, 2.277], [-6.377, 1.841, 2.277], [-1.594, -0.92, 2.277], [-3.188, 1.841, 2.277], [-4.783, 4.602, 2.277], [-4.783, -2.761, 2.917], [-6.377, 0.0, 2.917], [-3.188, 0.0, 2.917], [-4.783, 2.761, 2.917], [0.0, 0.0, 2.917], [-1.594, 2.761, 2.917], [-3.188, 5.522, 2.917], [-4.801, -2.787, 4.893], [-6.349, 0.004, 4.861], [-3.191, 0.01, 4.905], [-4.764, 2.747, 4.894], [0.005, 0.008, 4.9], [-1.589, 2.773, 4.897], [-3.245, 5.538, 4.844], [-6.393, -3.674, 5.566], [-1.613, 4.64, 5.528], [-4.77, -0.954, 5.485], [-6.364, 1.845, 5.49], [-1.594, -0.911, 5.484], [-3.163, 1.852, 5.552], [-4.812, 4.574, 5.503], [-3.134, 1.784, 7.548], [-6.528, -0.149, 7.725], [-6.363, 1.76, 7.484], [-4.827, -1.026, 7.501], [-2.965, 5.326, 7.631], [-6.35, -3.736, 7.572], [-1.58, -1.02, 7.49], [-3.213, -0.104, 8.083], [-7.95, 2.664, 8.137], [-4.723, -2.862, 8.237], [-4.764, 2.651, 8.193], [-4.731, 4.512, 7.521], [-1.553, 2.619, 8.362], [-1.57, 4.589, 8.73], [-3.23, -0.255, 10.042], [-1.608, -1.138, 10.496], [-4.843, 4.251, 11.008], [-6.38, -5.729, 10.13], [-1.559, 4.396, 10.55], [-1.519, 2.484, 10.335], [-4.773, 2.559, 10.155], [-4.72, -2.989, 10.302], [-4.607, -1.188, 10.911], [-3.188, 1.586, 10.851], [-3.204, 5.318, 11.107], [-6.335, -3.91, 10.932], [-6.303, -0.347, 11.155], [-6.387, 1.7, 11.051], [-3.463, 5.779, 13.011], [-6.169, -0.864, 13.039], [-6.766, 3.092, 13.228], [-2.874, 1.73, 13.28], [-3.664, -0.7, 13.558], [-0.398, 2.214, 13.662], [-4.415, 3.627, 13.878], [-1.252, 6.4, 14.081], [-5.18, 1.257, 14.786], [-1.981, 4.0, 14.744], [-4.436, -2.855, 14.675], [-1.316, -0.07, 14.664], [-0.394, 2.15, 16.359], [-3.622, -0.551, 16.333], [-1.209, 6.316, 16.619], [-4.356, 3.59, 16.492], [-1.267, -0.136, 17.281], [-4.372, -2.83, 17.247], [-1.934, 3.97, 17.34], [-5.18, 1.287, 17.401], [-5.942, -1.0, 18.27], [-2.837, 1.709, 18.259], [-6.804, 3.145, 18.21], [-3.495, 5.79, 18.477], [-1.2, 0.096, 19.778], [-4.513, -2.849, 19.744], [-1.725, 3.658, 19.891], [-5.224, 1.288, 20.01]]}, "structure_relaxed_in_r2scan": {"lattice_angstrom": [[-1.594, 8.284, 0.0], [-6.377, -5.523, 0.0], [-0.415, -5.408, 35.094]], "species": ["Au", "Au", "Au", "Au", "Al", "Al", "Al", "Al", "Al", "Al", "Al", "N", "N", "N", "N", "N", "N", "N", "Ga", "Ga", "Ga", "Al", "Ga", "Ga", "Ga", "N", "N", "N", "N", "N", "N", "N", "Ga", "Ga", "Ga", "Ga", "Ga", "Ga", "Ga", "N", "N", "N", "N", "N", "N", "N", "Ga", "Ga", "Ga", "Ga", "Ga", "Ga", "Ga", "N", "N", "N", "N", "N", "N", "N", "Ga", "Ga", "Ga", "Ga", "Ga", "Ga", "Ga", "N", "N", "N", "N", "N", "N", "N", "Ga", "Ga", "Ga", "Ga", "Ga", "Ga", "Ga", "N", "N", "N", "N", "N", "N", "N", "Ga", "Ga", "Ga", "Ga", "Ga", "Ga", "Ga", "N", "N", "N", "N", "N", "N", "N", "Ga", "Ga", "Ga", "Ga", "Ga", "Ga", "Ga", "N", "Ga", "N", "N", "Ga", "N", "N", "Ga", "Ga", "Ga", "Ga", "N", "Ga", "N", "N", "Ga", "Al", "N", "Al", "N", "N", "N", "Al", "Ga", "N", "Al", "N", "Ga", "Al", "Al", "Al", "Al", "Au", "Au", "Au", "Au", "Al", "Al", "Al", "Al", "Al", "Al", "Al", "Al", "Au", "Au", "Au", "Au", "Al", "Al", "Al", "Al", "Al", "Al", "Al", "Al"], "cartesian_positions_angstrom": [[-2.434, 7.004, -14.112], [-1.726, 1.627, -14.327], [-5.473, 4.34, -14.105], [-4.84, 0.299, -14.184], [-5.947, -2.194, -14.071], [-6.799, -0.018, -12.594], [-2.853, 0.018, -12.675], [-4.45, 2.566, -12.616], [-3.251, 5.19, -12.608], [-1.65, 3.061, -12.358], [-5.441, -4.091, -12.105], [-3.133, 0.027, -10.783], [-4.709, 2.691, -10.706], [-6.263, -5.345, -10.755], [-4.859, -2.883, -10.672], [-3.243, 5.536, -10.704], [-6.44, 0.013, -10.72], [-1.642, 2.762, -10.499], [-4.785, -0.971, -10.216], [-1.505, -0.873, -10.166], [-6.363, 1.861, -10.082], [-3.184, 1.805, -10.028], [-4.8, 4.579, -10.04], [-1.648, 4.636, -9.98], [-6.444, -3.63, -9.811], [-3.199, 1.824, -8.132], [-4.775, -0.933, -8.194], [-1.566, -0.907, -8.168], [-6.377, 1.841, -8.116], [-4.78, 4.593, -8.088], [-1.601, 4.615, -8.049], [-6.393, -3.674, -7.936], [-6.35, -0.005, -7.484], [-3.184, -0.017, -7.51], [-3.195, 5.548, -7.467], [-4.783, 2.749, -7.463], [-7.966, 2.736, -7.431], [-4.764, -2.741, -7.447], [-1.641, 2.77, -7.416], [-4.774, -2.754, -5.498], [-6.365, -0.004, -5.522], [-3.186, -0.005, -5.54], [-4.784, 2.758, -5.51], [0.001, -0.011, -5.488], [-1.61, 2.765, -5.478], [-3.192, 5.532, -5.512], [-6.377, -3.68, -4.874], [-1.593, 4.612, -4.872], [-4.776, -0.917, -4.869], [-6.373, 1.834, -4.867], [-1.6, -0.919, -4.866], [-3.196, 1.831, -4.867], [-4.779, 4.601, -4.87], [-6.377, -3.682, -2.917], [-1.594, 4.602, -2.917], [-4.783, -0.92, -2.917], [-6.377, 1.841, -2.917], [-1.594, -0.92, -2.917], [-3.188, 1.841, -2.917], [-4.783, 4.602, -2.917], [-4.783, -2.761, -2.277], [-6.377, 0.0, -2.277], [-3.188, 0.0, -2.277], [-4.783, 2.761, -2.277], [0.0, 0.0, -2.277], [-1.594, 2.761, -2.277], [-3.188, 5.522, -2.277], [-4.783, -2.761, -0.32], [-6.377, 0.0, -0.32], [-3.188, 0.0, -0.32], [-4.783, 2.761, -0.32], [0.0, 0.0, -0.32], [-1.594, 2.761, -0.32], [-3.188, 5.522, -0.32], [-6.377, -3.682, 0.32], [-1.594, 4.602, 0.32], [-4.783, -0.92, 0.32], [-6.377, 1.841, 0.32], [-1.594, -0.92, 0.32], [-3.188, 1.841, 0.32], [-4.783, 4.602, 0.32], [-6.377, -3.682, 2.277], [-1.594, 4.602, 2.277], [-4.783, -0.92, 2.277], [-6.377, 1.841, 2.277], [-1.594, -0.92, 2.277], [-3.188, 1.841, 2.277], [-4.783, 4.602, 2.277], [-4.783, -2.761, 2.917], [-6.377, 0.0, 2.917], [-3.188, 0.0, 2.917], [-4.783, 2.761, 2.917], [0.0, 0.0, 2.917], [-1.594, 2.761, 2.917], [-3.188, 5.522, 2.917], [-4.797, -2.786, 4.884], [-6.345, 0.008, 4.842], [-3.191, 0.01, 4.892], [-4.765, 2.75, 4.885], [0.007, 0.009, 4.888], [-1.586, 2.772, 4.884], [-3.247, 5.543, 4.821], [-6.391, -3.675, 5.575], [-1.613, 4.647, 5.544], [-4.774, -0.952, 5.492], [-6.364, 1.842, 5.5], [-1.593, -0.915, 5.487], [-3.16, 1.853, 5.556], [-4.804, 4.578, 5.51], [-3.129, 1.787, 7.534], [-6.531, -0.146, 7.76], [-6.366, 1.763, 7.48], [-4.83, -1.023, 7.488], [-2.954, 5.33, 7.646], [-6.344, -3.732, 7.566], [-1.578, -1.008, 7.467], [-3.208, -0.099, 8.091], [-7.955, 2.671, 8.164], [-4.715, -2.86, 8.255], [-4.758, 2.65, 8.2], [-4.725, 4.513, 7.508], [-1.551, 2.62, 8.387], [-1.575, 4.6, 8.757], [-3.222, -0.245, 10.018], [-1.614, -1.13, 10.555], [-4.844, 4.235, 11.021], [-6.383, -5.725, 10.139], [-1.555, 4.385, 10.586], [-1.508, 2.464, 10.336], [-4.766, 2.555, 10.14], [-4.701, -2.987, 10.276], [-4.576, -1.186, 10.919], [-3.193, 1.583, 10.866], [-3.203, 5.305, 11.127], [-6.312, -3.901, 10.947], [-6.291, -0.366, 11.159], [-6.388, 1.693, 11.074], [-3.422, 5.78, 13.024], [-6.088, -0.867, 13.044], [-6.699, 3.128, 13.208], [-2.783, 1.756, 13.28], [-3.587, -0.661, 13.483], [-0.328, 2.235, 13.738], [-4.343, 3.62, 13.883], [-1.168, 6.431, 14.036], [-5.107, 1.268, 14.777], [-1.92, 4.064, 14.72], [-4.331, -2.808, 14.653], [-1.267, -0.075, 14.626], [-0.318, 2.131, 16.371], [-3.559, -0.579, 16.312], [-1.163, 6.273, 16.595], [-4.297, 3.545, 16.488], [-1.19, -0.146, 17.228], [-4.282, -2.859, 17.237], [-1.874, 3.952, 17.312], [-5.13, 1.253, 17.396], [-5.845, -1.034, 18.247], [-2.779, 1.686, 18.218], [-6.736, 3.132, 18.196], [-3.444, 5.799, 18.443], [-1.167, 0.056, 19.739], [-4.424, -2.932, 19.75], [-1.578, 3.537, 19.819], [-5.219, 1.237, 19.996]]}}], "notes_on_the_results": {"notes": ["in cell 1 one or more of the contact's atoms have at least four N neighbours, as in their nitride, which the mixed layer's thickness can miss; the barrier is that of this reacted interface", "in cell 1 the two interfaces together hold much more N than the semiconductor's formula gives, as the search could add and remove atoms; a real contact with less N to draw on could have another barrier", "the search could add or remove atoms at the chemical potentials given, as if from a reservoir, and the interface energy includes what that gained; had the two crystals been their only source, with pure elements left over, the same cells would give 1.39 J/m², or less if those elements reacted in turn"]}, "run_times": ["structure search with the learned potential PET-MAD (165 atoms): 984 s on 16 vCPUs (AMD EPYC).", "r²SCAN relaxation in our DFT code (165 atoms): 311 s on 16 vCPUs (AMD EPYC).", "r²SCAN single point in our DFT code (165 atoms): 763 s on 16 vCPUs (AMD EPYC)."]}